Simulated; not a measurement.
{"formula": "Rb3BiSe3", "space_group": "P2_13", "property": "orbital make-up of the electronic states", "method": {"name": "r²SCAN+rVV10, with Löwdin's projections of the states", "program": "our DFT code", "known_error": "In our tests on 61 crystals, our DFT code and VASP agreed within 0.05 eV on a centre and 1 point on a share nine times in ten, but another choice of orbitals often changes a share by 10 to 60% of itself, and typically moves a centre by 0.1 eV, or by 0.3 for an early metal's d and 0.7 for a metal's p."}, "notes": ["Our DFT code projects the states on free atoms' orbitals, made orthogonal by Löwdin's method, and our own script averages over energy, so counts and shares are approximate.", "A shell's centre is the mean energy of the middle 80% of its filled states, over all its element's atoms, and its marks are the means around their 10% and 90% points. Its count includes its share of the bonds, so a formally empty shell has one too.", "Energies are from the valence-band top, and states are counted down to −17 eV. A shell may have gaps between its marks, so its centre is a mean and needn't be a level. Weight in a distant band can pull a mark far out, and the centre too.", "The shares of the highest filled and the lowest empty state are means over any states that are degenerate with them. Those within 0.3 eV can differ, since a flatter band nearby can outweigh that state.", "The rest of the states lies in shells that aren't named, such as most elements' outer s, or in no orbital, as between the atoms. Most metals' empty p shells aren't projected on, so their neighbours' counts and shares take in part of that weight.", "These states are calculated without spin–orbit coupling, which would split Bi 6p, Rb 4p and Se 4p.", "The remaining notes are on the crystal's structure and ground state.", "Without spin–orbit coupling, the gap in r²SCAN+rVV10 of a compound of Pb, Bi or Po can be far wider than the real one, as it is in PbTe and Bi₂Te₃.", "With spin–orbit coupling a gap in r²SCAN+rVV10 is usually too narrow, so it needn't be nearer the real one than the gap without."], "caution": "The crystal's structure or ground state is in some doubt; see the notes after the results.", "structure": {"cell": {"a": 10.08}, "sites": [["Rb", "4a", 0.07, 0.07, 0.07], ["Rb", "4a", 0.3141, 0.3141, 0.3141], ["Rb", "4a", 0.8239, 0.8239, 0.8239], ["Bi", "4a", 0.5343, 0.5343, 0.5343], ["Se", "12b", 0.0015, 0.2177, 0.3893]], "relaxed_in": "r²SCAN+rVV10", "starting_structure": "a calculated one from the Materials Project"}, "values": {"filled_shells": {"Rb 4p": {"electrons_per_atom": 6.0, "centre_eV": -10.22, "lower_mark_eV": -10.7, "upper_mark_eV": -9.9}, "Bi 6s": {"electrons_per_atom": 1.8, "centre_eV": -10.03, "lower_mark_eV": -12.6, "upper_mark_eV": -5.9}, "Bi 6p": {"electrons_per_atom": 2.6, "centre_eV": null, "lower_mark_eV": null, "upper_mark_eV": -1.3}, "Se 4p": {"electrons_per_atom": 5.0, "centre_eV": -0.83, "lower_mark_eV": -2.6, "upper_mark_eV": -0.1}}, "shares_within_0.3_eV_of_the_valence_band_top_percent": {"Se 4p": 93, "Bi 6p": 2, "Bi 6s": 2, "the rest": 3}, "shares_within_0.3_eV_of_the_conduction_band_bottom_percent": {"Bi 6p": 44, "Se 4p": 34, "Bi 6s": 5, "the rest": 17}, "shares_of_the_highest_filled_state_percent": {"Se 4p": 89, "Bi 6p": 5, "Bi 6s": 3, "the rest": 3}, "shares_of_the_lowest_empty_state_percent": {"Bi 6p": 45, "Se 4p": 36, "Bi 6s": 5, "the rest": 14}}, "ground_state": {"method": "r²SCAN+rVV10", "program": "our DFT code", "energy_above_hull_meV_per_atom": 0, "magnetic_order": "none"}, "notes_on_the_results": {"notes": ["Part of Bi 6p lies far down, among the s bands, which pull its lower mark down to −8.8 eV, and can pull its centre too, which comes out at −2.63 eV, so neither is given as a value.", "The highest energy at which Rb 4p holds most of the states is −9.83 eV, and the next band begins 1.00 eV above that.", "The remaining notes are on the crystal's structure and ground state.", "The ground state's band edges weren't searched for again with spin–orbit coupling, so its gap with that may be too wide."]}, "run_times": {"this_property": ["Our DFT code, r²SCAN+rVV10 single point with density of states (28 atoms, 3×3×3 k-mesh, 6×6×6 k-mesh for the density of states): 2.4 min on 16 vCPUs (AMD EPYC)."]}}